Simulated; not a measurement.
{"formula": "VZnAl2", "space_group": "I-4m2", "property": "plasma frequency and Fermi velocity", "method": {"name": "r²SCAN", "program": "The DFT code and BoltzTraP2 26.3.1", "known_error": "In our tests on 28 metals, its plasma frequencies missed the measured ones by 13% in the median and were mostly too high, most of all in the magnets Fe and FeSn, at 1.7 and 2.6 times the measured."}, "notes": ["BoltzTraP2 interpolated the bands from 330 irreducible k-points. The sums over the Fermi surface are at 300 K, without spin–orbit coupling. The plasma frequency is Drude's, unscreened. All electrons are taken to have one mean free path λ, which isn't calculated. Correlations that make electrons heavier are left out.", "These are the figures of the magnetic order that is given, and can change much with that order.", "The remaining notes are on the crystal's structure and ground state.", "r²SCAN can give a metal moments that are too large, or that the real one lacks, and can choose the wrong order."], "values": {"plasma_frequency_eV": 3.8, "rms_fermi_velocity_1e5_m_per_s": 4.89, "resistivity_times_mean_free_path_1e-16_ohm_m2": 17.8, "lowest_plasma_frequency_eV": 3.68, "highest_plasma_frequency_eV": 4.04, "resistivity_times_mean_free_path_along_best_axis_1e-16_ohm_m2": 14.8, "resistivity_times_mean_free_path_along_worst_axis_1e-16_ohm_m2": 19.9, "spin_polarisation_of_current_percent": -94}, "structure": {"cell": {"a": 3.706, "c": 8.343}, "sites": [["V", "2a", 0, 0, 0], ["Zn", "2c", 0, 0.5, 0.25], ["Al", "2b", 0, 0, 0.5], ["Al", "2d", 0, 0.5, 0.75]], "relaxed_in": "r²SCAN", "starting_structure": "a calculated one from the Alexandria database"}, "ground_state": {"method": "r²SCAN", "program": "dft", "energy_above_hull_meV_per_atom": 51, "magnetic_order": "ferromagnetic"}, "notes_on_the_results": {"notes": ["The plasma frequency is 3.68 eV in the ab plane and 4.04 along c, with a root mean square of 3.80.", "The resistivity times λ is 19.9 × 10⁻¹⁶ Ω m² in the ab plane and 14.8 along c, with a harmonic mean of 17.8.", "The mean plasma frequency is 0.65 eV for the majority spin and 3.75 eV for the minority spin, which add in squares. In these sums the two spins have 0.01 and 0.32 states per eV and atom, with root-mean-square velocities of 5.14 and 4.88 × 10⁵ m/s. With one relaxation time, the current's spin polarisation is 94%, in favour of the minority spin."]}, "run_times": {"this_property": ["r²SCAN single point with band energies, 3 runs (4 atoms, 4,608 k-points, spin-polarised): from 14 s (bands at 320 k-points) to 25 s (bands at 330 k-points) on 16 vCPUs (Intel Xeon), summing to 59 s.", "BoltzTraP2, band interpolation and Boltzmann transport, 2 runs (4 atoms): 13 s (7 bands, 153 irreducible k-points) and 15 s (8 bands, 330 irreducible k-points) on 4 vCPUs (AMD EPYC).", "Together these used 18 vCPU-minutes."]}}